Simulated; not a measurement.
{"formula": "ZrMo2Mn9", "space_group": "Cm", "property": "magnetic moments under pressure", "method": {"name": "r²SCAN, from cells of slightly less and more volume with the shape and atoms relaxed, at 0 K", "program": "dft", "known_error": "In our tests of r²SCAN on three strongly magnetic metals, the net moment's fall with pressure was within 12% of the measured one in two of them, but three times too small in YFe₂, and in 29 crystals whose d ln m/d ln V was 1 or more, another meta-GGA found no magnetic order in half, and typically differed by a factor of two in the rest."}, "notes": ["r²SCAN can give V, Cr or Mn moments that are too large, or that the real metal lacks, and may then make it far too soft. In one test, on ten metals in which a third or more of the atoms were of those elements and had at least 1 μB, three bulk moduli were 24 to 43% below the measured ones, and the rest within 18%.", "The remaining notes are on the crystal's structure and ground state.", "A non-collinear magnetic order, of which none was calculated, may be lower.", "r²SCAN can give a metal moments that are too large, or that the real one lacks, and can choose the wrong order.", "r²SCAN's large moments on Mn made several metals' volumes over 5% too large in our tests."], "caution": "The crystal's structure or ground state is in some doubt; see the notes after the results.", "structure": {"cell": {"a": 8.4, "b": 5.039, "c": 8.545, "beta": 109.9}, "sites": [["Zr", "2a", 0, 0, 0], ["Mo", "2a", 0.1254, 0, 0.4394], ["Mo", "2a", 0.8316, 0, 0.561], ["Mn", "2a", 0.3372, 0, 0.004], ["Mn", "2a", 0.3751, 0, 0.7351], ["Mn", "2a", 0.4782, 0, 0.5011], ["Mn", "2a", 0.5679, 0, 0.2656], ["Mn", "2a", 0.6617, 0, 0.9984], ["Mn", "4b", 0.1314, 0.2462, 0.7399], ["Mn", "4b", 0.3107, 0.2521, 0.2624]], "relaxed_in": "r²SCAN", "starting_structure": "a calculated one from the Alexandria database"}, "values": {"log_moment_slope_with_log_volume": 1.77, "hydrostatic_bulk_modulus_GPa": 95.1}, "ground_state": {"method": "r²SCAN", "program": "dft", "energy_above_hull_meV_per_atom": 157, "magnetic_order": "ferrimagnetic", "kind_of_order_is_decided_in_this_method": false}, "notes_on_the_results": {"notes": ["With 2% less and more volume (steps of 0.02 in ln V), and the shape and atoms relaxed, in the same magnetic order, the pressure changes by +1.89 and −1.91 GPa, which is a bulk modulus of 95.1 GPa. Each 1% of volume changes a by 0.31%, b by 0.37% and c by 0.32%, and the angles too.", "The integral of the spin density's size, which is 2.34 μB per atom, changes by −3.74% when squeezed and by +3.33% when stretched, so d ln m/d ln V is 1.77. The net moment changes by −0.205 and +0.105 μB per formula unit.", "The remaining notes are on the crystal's structure and ground state.", "The crystal's relaxation began in space group R-3m with 12 atoms in the primitive cell, and didn't keep that symmetry.", "The magnetic order is undecided, since the lowest states are too close to rank with confidence.", "Against the structure on which the magnetic orders were first compared, the lowest one's relaxation strains the crystal by up to 2.2% and shifts atoms by up to 0.19 Å."]}, "run_times": {"this_property": ["r²SCAN relaxation in a fixed cell, 9 runs (12 atoms, 500 k-points, spin-polarised): from 2.1 min (3 steps) to 5.3 min (5 steps) on 16 vCPUs (Intel Xeon), summing to 35 min."]}}